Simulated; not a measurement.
{"formula": "Ta4W3Rh", "space_group": "Pmmm", "property": "relaxed structure and formation energy", "method": {"name": "r²SCAN", "program": "dft", "known_error": "On alloys and other crystals with few anions or none in our tests, it missed measured formation enthalpies by 0.05 eV per atom and volumes by 1.5% on average. Its competing phases and elements may have used any of our builds. Put on one zero, their energies agreed within 0.13 meV per atom in nine of ten, but about one magnetic run in fifty ended in another state."}, "notes": ["A learned potential took the relaxation's first steps, and DFT finished it. No distortion of lower symmetry was looked for, except any that an order of spins or orbitals brings, so the crystal may be unstable against one.", "The values with spin–orbit coupling rest on a further run, with no atom moved. All the others leave it out.", "The hull is built from a list of measured and predicted phases of these elements, in the same method. Most of those were relaxed by a learned potential and then loosely by DFT, which in a few left the potential's cell as it was.", "In our tests the cohesive energies of 22 transition metals missed by 0.4 eV per atom on average, and a compound carries its elements' errors in proportion.", "The states at the Fermi level are averaged over about 0.1 eV.", "A label such as Ta1 counts that element's sites, in the structure's order.", "The formation energy is relative to bcc Ta, bcc W and fcc Rh.", "Our list of phases has no other structure of this formula, so none was compared."], "structure": {"cell": {"a": 3.229, "b": 4.547, "c": 9.032}, "sites": [["Ta", "1a", 0, 0, 0], ["Ta", "1c", 0, 0, 0.5], ["Ta", "2r", 0, 0.5, 0.25], ["W", "1f", 0.5, 0.5, 0], ["W", "2s", 0.5, 0, 0.2546], ["Rh", "1h", 0.5, 0.5, 0.5]], "relaxed_in": "r²SCAN", "before_relaxation": {"source": "a calculated one from the Alexandria database", "space_group": "Pmmm", "cell": {"a": 3.239, "b": 4.579, "c": 9.098}, "sites": [["Ta", "1a", 0, 0, 0], ["Ta", "1c", 0, 0, 0.5], ["Ta", "2r", 0, 0.5, 0.2498], ["W", "1f", 0.5, 0.5, 0], ["W", "2s", 0.5, 0, 0.2544], ["Rh", "1h", 0.5, 0.5, 0.5]]}}, "values": {"formation_energy_eV_per_atom": -0.217, "energy_above_hull_meV_per_atom": 20, "cohesive_energy_eV_per_atom": 7.86, "band_gap_eV": 0.0, "states_at_fermi_level_per_eV_per_atom": 0.55, "unenhanced_sommerfeld_coefficient_mJ_per_K2_per_mol_of_atoms": 1.29, "density_g_per_cm3": 17.26, "volume_Å3_per_atom": 16.57, "magnetic_order": "none", "formation_energy_with_spin_orbit_eV_per_atom": -0.216, "band_gap_with_spin_orbit_eV": 0.0, "states_at_fermi_level_with_spin_orbit_per_eV_per_atom": 0.53, "dimensions_of_bonding": 3, "is_polar": false, "nearest_neighbours_Å": {"Ta–W": 2.74, "Ta–Rh": 2.78}, "neighbours": {"Ta1": "8 W (4 at 2.79 and 4 at 2.81 Å) and 6 Ta (4 at 3.20 and 2 at 3.23 Å)", "Ta2": "4 W at 2.74 Å, 4 Rh at 2.79 Å and 6 Ta (4 at 3.20 and 2 at 3.23 Å)", "Ta3": "2 Rh at 2.78 Å, 6 W (2 at 2.78 and 4 at 2.79 Å) and 6 Ta (4 at 3.20 and 2 at 3.23 Å)", "W1": "8 Ta (4 at 2.78 and 4 at 2.79 Å) and 6 W at 3.23 Å", "W2": "8 Ta (2 at 2.74, 4 at 2.79 and 2 at 2.81 Å), 2 Rh at 3.18 Å and 4 W at 3.23 Å", "Rh": "8 Ta (4 at 2.78 and 4 at 2.79 Å), 4 W at 3.18 Å and 2 Rh at 3.23 Å"}, "lowest_mixture_of_other_formulas": [{"formula": "TaW2", "space_group": "I4/mmm", "share_of_atoms": 0.562, "formation_energy_eV_per_atom": -0.119, "structure_is_from": "OQMD"}, {"formula": "Ta3Rh", "space_group": "Pm-3n", "share_of_atoms": 0.4, "formation_energy_eV_per_atom": -0.364, "structure_is_by_analogy": true}, {"formula": "TaRh2", "space_group": "I4_1/amd", "share_of_atoms": 0.037, "formation_energy_eV_per_atom": -0.633, "structure_is_from": "our own calculations"}], "energy_above_that_mixture_meV_per_atom": 20}, "notes_on_the_results": {"notes": ["No lower state came from starting with parallel or opposed spins."]}, "run_times": {"relaxation_and_ground_state": ["The learned potential PET-MAD, first guess at the structure, which DFT may not use (8 atoms): 12 s on 4 vCPUs (AMD EPYC).", "r²SCAN single point, 9 runs (8 atoms): from 9 s (240 k-points, light settings) to 22 s (640 k-points) on 4 vCPUs (AMD EPYC), summing to 1.9 min.", "r²SCAN single point, 5 runs (16 atoms, spin-polarised, light settings): from 10 s to 15 s (both of those: 112 k-points) on 16 vCPUs (AMD EPYC), summing to 63 s.", "r²SCAN relaxation, 2 runs (8 atoms): 6 s (288 k-points, 5 steps) and 14 s (640 k-points, 4 steps) on 16 vCPUs (AMD EPYC).", "r²SCAN single point with band energies (8 atoms, 324 k-points, bands at 294 k-points): 8 s on 16 vCPUs (AMD EPYC).", "r²SCAN single point with density of states (8 atoms, 180 k-points, 1,440-point k-mesh for the density of states): 10 s on 16 vCPUs (AMD EPYC).", "r²SCAN+SOC single point with density of states (8 atoms, 180 k-points, 1,440-point k-mesh for the density of states): 26 s on 16 vCPUs (AMD EPYC).", "Together these used 42 vCPU-minutes."]}}